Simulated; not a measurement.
{"material": "monolayer phosphorene on Bi(01-12)", "family": "contacts to monolayer semiconductors", "design": {"channel": "phosphorene", "contact": "Bi", "face": "(01-12)"}, "system": "monolayer phosphorene on Bi(01-12)", "channel": "phosphorene", "contact": "Bi", "contact_structure": "arsenic type", "contact_face": "(01-12)", "method": "One unstrained sheet on a slab of the contact, relaxed in r²SCAN+rVV10 by our DFT code, with 0.1 eV of Gaussian smearing, from a structure that the learned potential PET-MAD had chosen and relaxed. The free sheet's HSE06 band edges, with spin–orbit shifts from r²SCAN in VASP, are placed by the electrostatic potential at the sheet's innermost atoms. The values are the cells' weighted mean.", "check_against_measurements": {"summary": "Against published spectra of 18 monolayers on clean conductors (such as those of Bruix et al.), hole barriers were 0.20 eV off (root mean square, and 0.64 at worst), and the change from one channel to another 0.13 eV off, while three monolayer transistors' electron barriers (Xing et al. and Liu et al.) were 0.16 to 0.63 eV under the calculated ones. The change from one contact to another is much less sure: in those spectra it was 0.23 eV off, no better than predicting no change (0.20), and in devices, mostly of thicker flakes that were calculated as one sheet, it was 0.34 eV off against 0.42, a gain that rests on one laboratory's series, with only 5 of 14 large calculated changes measured at half their size or more. One more measured contact gave no result, as its relaxation didn't settle. A later comparison, with one spectrum each of MoSSe, WSSe, PtTe₂, phosphorene, arsenene and PbI₂ (such as that of Sakano et al.), was worse: their hole barriers were 0.38 eV off (0.73 for phosphorene), and a change of channel 0.41 eV, against 0.73 for predicting none. Beyond those, only the dichalcogenides of Mo and W, PtSe₂, InSe and GaSe were compared. The other properties, the metallic compounds and most of the other contacts weren't.", "properties": {"electron barrier": {"bar": "missed, with an error of 0.23 eV in a change of contact in spectra, against 0.20 for predicting no change, though it met the bar in devices and, over all the spectra, for a change of channel", "least_change_taken_as_resolved": "0.45 eV"}, "hole barrier": {"bar": "missed, with an error of 0.23 eV in a change of contact in spectra, against 0.20 for predicting no change, though it met the bar in devices and, over all the spectra, for a change of channel", "least_change_taken_as_resolved": "0.45 eV"}}, "failed": {"a barrier's change between two contacts, against spectra": "an error in a change of 0.23 eV, against a bar of 0.40 and 0.20 for predicting no change, though it beat that against devices"}}, "limits": "This is an ideal, clean and static contact to an undoped sheet, unlike a metal that is evaporated straight onto one. The free sheet's edges are moved rigidly, which leaves out the contact's screening of the gap and the mixing of their states. Barriers read from transistors can be far lower. Only pure Fe, Co and Ni have spin, and no charge density wave is looked for. The sheet can shift one thin slab's work function by up to about 0.3 eV.", "definitions": "The electron barrier is the sheet's conduction edge less the Fermi level, and the hole barrier the Fermi level less its valence edge. The spacing is between the two facing planes of atoms. The work of separation parts the two without letting either relax.", "free_sheet": {"structure": "black phosphorus", "lattice_A": [3.287, 4.587], "ionisation_energy_eV": 5.432, "electron_affinity_eV": 3.915}, "values": {"electron_barrier_eV": 0.448, "hole_barrier_eV": 1.069, "work_function_of_slab_underside_eV": 4.092, "vacuum_level_change_on_adding_sheet_eV": 0.347, "rigid_work_of_separation_J_per_m2": 0.393, "spacing_between_outer_planes_A": 3.327}, "cells": [{"contact_thickness": "6 planes", "contact_strains": [0.0134, -0.0071], "area_A2": 195.97, "weight": 0.5, "values": {"electron_barrier_eV": 0.515, "hole_barrier_eV": 1.002, "work_function_of_slab_underside_eV": 4.259, "vacuum_level_change_on_adding_sheet_eV": 0.245, "rigid_work_of_separation_J_per_m2": 0.394, "spacing_between_outer_planes_A": 3.367}, "largest_force_eV_per_A": 0.017, "structure_from_learned_potential": {"cell_A": [[-9.86, -9.173, 0.0], [6.573, -13.76, 0.0], [0.0, 0.0, 25.867]], "symbols": ["P", "P", "P", "P", "P", "P", "P", "P", "P", "P", "P", "P", "P", "P", "P", "P", "P", "P", "P", "P", "P", "P", "P", "P", "P", "P", "P", "P", "P", "P", "P", "P", "P", "P", "P", "P", "P", "P", "P", "P", "P", "P", "P", "P", "P", "P", "P", "P", "P", "P", "P", "P", "Bi", "Bi", "Bi", "Bi", "Bi", "Bi", "Bi", "Bi", "Bi", "Bi", "Bi", "Bi", "Bi", "Bi", "Bi", "Bi", "Bi", "Bi", "Bi", "Bi", "Bi", "Bi", "Bi", "Bi", "Bi", "Bi", "Bi", "Bi", "Bi", "Bi", "Bi", "Bi", "Bi", "Bi", "Bi", "Bi", "Bi", "Bi", "Bi", "Bi", "Bi", "Bi", "Bi", "Bi", "Bi", "Bi", "Bi", "Bi", "Bi", "Bi", "Bi", "Bi", "Bi", "Bi"], "positions_A": [[-11.01, -28.747, 18.783], [-9.364, -27.289, 18.824], [-9.349, -26.434, 16.744], [-10.992, -24.957, 16.756], [-11.005, -24.121, 18.863], [-9.372, -22.656, 18.839], [-9.386, -21.874, 16.713], [-11.028, -20.392, 16.675], [-7.725, -33.289, 18.805], [-6.073, -31.836, 18.764], [-6.065, -31.005, 16.673], [-7.711, -29.531, 16.686], [-7.721, -28.749, 18.809], [-6.079, -27.289, 18.865], [-6.08, -26.435, 16.779], [-7.717, -24.951, 16.766], [-7.725, -24.109, 18.861], [-6.081, -22.651, 18.808], [-6.091, -21.874, 16.682], [-7.739, -20.39, 16.677], [-7.725, -19.556, 18.765], [-6.074, -18.102, 18.768], [-6.057, -17.244, 16.692], [-7.7, -15.764, 16.724], [-4.438, -33.303, 18.758], [-2.787, -31.85, 18.763], [-2.778, -31.004, 16.682], [-4.423, -29.517, 16.712], [-4.431, -28.743, 18.841], [-2.787, -27.284, 18.867], [-2.797, -26.454, 16.768], [-4.435, -24.973, 16.776], [-4.436, -24.106, 18.857], [-2.792, -22.648, 18.8], [-2.798, -21.865, 16.682], [-4.443, -20.389, 16.66], [-4.439, -19.569, 18.759], [-2.79, -18.114, 18.807], [-2.782, -17.251, 16.733], [-4.419, -15.761, 16.742], [-4.431, -14.959, 18.862], [-2.791, -13.498, 18.842], [-2.81, -12.7, 16.721], [-4.451, -11.213, 16.729], [-1.138, -28.735, 18.852], [0.494, -27.268, 18.867], [0.479, -26.446, 16.757], [-1.165, -24.97, 16.738], [-1.15, -24.108, 18.817], [0.497, -22.652, 18.767], [0.5, -21.85, 16.66], [-1.153, -20.371, 16.671], [-0.164, 0.258, 13.39], [-3.502, -2.799, 13.417], [-0.273, -6.336, 13.392], [3.076, -9.964, 13.386], [-6.822, -5.858, 13.388], [-3.481, -9.454, 13.383], [-0.153, -12.99, 13.419], [-6.752, -12.49, 13.43], [-3.537, -16.023, 13.396], [-0.479, -9.347, 13.38], [-3.718, -12.466, 13.386], [-0.507, -15.981, 13.432], [-3.813, -5.806, 13.398], [2.75, -6.309, 13.429], [-3.784, -19.036, 13.383], [-7.01, -8.867, 13.378], [2.875, -12.977, 13.379], [-0.471, -2.746, 13.408], [-6.752, -9.234, 10.222], [-0.179, -3.118, 10.222], [3.108, -6.686, 10.222], [-3.466, -19.426, 10.222], [-3.466, -6.176, 10.222], [-0.179, -9.743, 10.222], [3.108, -13.311, 10.222], [-3.466, -12.801, 10.222], [-0.179, -16.368, 10.222], [2.881, -9.752, 10.195], [-0.406, -12.81, 10.195], [2.881, -16.377, 10.195], [-0.406, -6.185, 10.195], [-3.692, -15.868, 10.195], [-0.406, -19.435, 10.195], [-3.692, -9.243, 10.195], [6.168, -13.32, 10.195], [-6.979, -12.3, 10.195], [-3.644, -9.294, 7.0], [-6.931, -12.352, 7.0], [-3.644, -15.92, 7.0], [-0.358, -19.487, 7.0], [-0.358, -6.237, 7.0], [2.929, -9.804, 7.0], [6.216, -13.371, 7.0], [-0.358, -12.862, 7.0], [2.929, -16.429, 7.0], [-3.871, -18.986, 7.059], [2.702, -12.871, 7.059], [-0.584, -2.678, 7.059], [2.702, -6.246, 7.059], [-0.584, -15.928, 7.059], [-3.871, -5.736, 7.059], [-0.584, -9.303, 7.059], [-7.158, -8.794, 7.059], [-3.871, -12.361, 7.059]]}, "structure_after_dft": {"cell_A": [[-9.86, -9.173, 0.0], [6.573, -13.76, 0.0], [0.0, 0.0, 25.867]], "symbols": ["P", "P", "P", "P", "P", "P", "P", "P", "P", "P", "P", "P", "P", "P", "P", "P", "P", "P", "P", "P", "P", "P", "P", "P", "P", "P", "P", "P", "P", "P", "P", "P", "P", "P", "P", "P", "P", "P", "P", "P", "P", "P", "P", "P", "P", "P", "P", "P", "P", "P", "P", "P", "Bi", "Bi", "Bi", "Bi", "Bi", "Bi", "Bi", "Bi", "Bi", "Bi", "Bi", "Bi", "Bi", "Bi", "Bi", "Bi", "Bi", "Bi", "Bi", "Bi", "Bi", "Bi", "Bi", "Bi", "Bi", "Bi", "Bi", "Bi", "Bi", "Bi", "Bi", "Bi", "Bi", "Bi", "Bi", "Bi", "Bi", "Bi", "Bi", "Bi", "Bi", "Bi", "Bi", "Bi", "Bi", "Bi", "Bi", "Bi", "Bi", "Bi", "Bi", "Bi", "Bi", "Bi"], "positions_A": [[-10.999, -28.716, 18.84], [-9.356, -27.245, 18.83], [-9.354, -26.442, 16.72], [-10.992, -24.951, 16.739], [-11.002, -24.138, 18.855], [-9.362, -22.673, 18.866], [-9.366, -21.865, 16.748], [-11.002, -20.374, 16.713], [-7.715, -33.314, 18.836], [-6.072, -31.843, 18.828], [-6.074, -31.017, 16.73], [-7.708, -29.528, 16.745], [-7.713, -28.717, 18.856], [-6.071, -27.248, 18.858], [-6.074, -26.435, 16.747], [-7.716, -24.944, 16.728], [-7.718, -24.142, 18.842], [-6.075, -22.672, 18.836], [-6.07, -21.853, 16.726], [-7.724, -20.376, 16.729], [-7.714, -19.549, 18.828], [-6.072, -18.076, 18.815], [-6.069, -17.258, 16.713], [-7.704, -15.767, 16.74], [-4.427, -33.312, 18.813], [-2.786, -31.837, 18.824], [-2.779, -31.011, 16.724], [-4.432, -29.531, 16.734], [-4.425, -28.717, 18.847], [-2.78, -27.248, 18.841], [-2.785, -26.447, 16.726], [-4.426, -24.956, 16.744], [-4.43, -24.142, 18.852], [-2.787, -22.674, 18.858], [-2.789, -21.86, 16.751], [-4.424, -20.371, 16.73], [-4.428, -19.546, 18.829], [-2.786, -18.073, 18.84], [-2.781, -17.258, 16.736], [-4.428, -15.768, 16.73], [-4.428, -14.964, 18.846], [-2.785, -13.495, 18.838], [-2.788, -12.686, 16.724], [-4.434, -11.199, 16.735], [-1.14, -28.721, 18.858], [0.5, -27.255, 18.864], [0.494, -26.442, 16.746], [-1.146, -24.951, 16.72], [-1.142, -24.144, 18.828], [0.499, -22.671, 18.829], [0.507, -21.841, 16.727], [-1.15, -20.37, 16.735], [-0.187, 0.245, 13.362], [-3.494, -2.878, 13.368], [-0.247, -6.377, 13.347], [3.077, -10.0, 13.367], [-6.804, -5.894, 13.362], [-3.486, -9.478, 13.362], [-0.175, -13.012, 13.384], [-6.754, -12.55, 13.391], [-3.525, -16.084, 13.344], [-0.476, -9.372, 13.31], [-3.726, -12.471, 13.292], [-0.496, -15.989, 13.339], [-3.785, -5.863, 13.315], [2.778, -6.352, 13.34], [-3.772, -19.078, 13.306], [-7.031, -8.884, 13.311], [2.849, -12.993, 13.3], [-0.465, -2.742, 13.31], [-6.752, -9.234, 10.17], [-0.179, -3.118, 10.17], [3.108, -6.686, 10.17], [-3.466, -19.426, 10.17], [-3.466, -6.176, 10.17], [-0.179, -9.743, 10.17], [3.108, -13.311, 10.17], [-3.466, -12.801, 10.17], [-0.179, -16.368, 10.17], [2.881, -9.752, 10.19], [-0.406, -12.81, 10.19], [2.881, -16.377, 10.19], [-0.406, -6.185, 10.19], [-3.692, -15.868, 10.19], [-0.406, -19.435, 10.19], [-3.692, -9.243, 10.19], [6.168, -13.32, 10.19], [-6.979, -12.3, 10.19], [-3.644, -9.294, 7.062], [-6.931, -12.352, 7.062], [-3.644, -15.92, 7.062], [-0.358, -19.487, 7.062], [-0.358, -6.237, 7.062], [2.929, -9.804, 7.062], [6.216, -13.371, 7.062], [-0.358, -12.862, 7.062], [2.929, -16.429, 7.062], [-3.871, -18.986, 7.041], [2.702, -12.871, 7.041], [-0.584, -2.678, 7.041], [2.702, -6.246, 7.041], [-0.584, -15.928, 7.041], [-3.871, -5.736, 7.041], [-0.584, -9.303, 7.041], [-7.158, -8.794, 7.041], [-3.871, -12.361, 7.041]]}}, {"contact_thickness": "8 planes", "contact_strains": [0.0134, -0.0071], "area_A2": 195.97, "weight": 0.5, "values": {"electron_barrier_eV": 0.381, "hole_barrier_eV": 1.136, "work_function_of_slab_underside_eV": 3.925, "vacuum_level_change_on_adding_sheet_eV": 0.449, "rigid_work_of_separation_J_per_m2": 0.391, "spacing_between_outer_planes_A": 3.286}, "largest_force_eV_per_A": 0.006, "structure_from_learned_potential": {"cell_A": [[-9.86, -9.173, 0.0], [6.573, -13.76, 0.0], [0.0, 0.0, 29.153]], "symbols": ["P", "P", "P", "P", "P", "P", "P", "P", "P", "P", "P", "P", "P", "P", "P", "P", "P", "P", "P", "P", "P", "P", "P", "P", "P", "P", "P", "P", "P", "P", "P", "P", "P", "P", "P", "P", "P", "P", "P", "P", "P", "P", "P", "P", "P", "P", "P", "P", "P", "P", "P", "P", "Bi", "Bi", "Bi", "Bi", "Bi", "Bi", "Bi", "Bi", "Bi", "Bi", "Bi", "Bi", "Bi", "Bi", "Bi", "Bi", "Bi", "Bi", "Bi", "Bi", "Bi", "Bi", "Bi", "Bi", "Bi", "Bi", "Bi", "Bi", "Bi", "Bi", "Bi", "Bi", "Bi", "Bi", "Bi", "Bi", "Bi", "Bi", "Bi", "Bi", "Bi", "Bi", "Bi", "Bi", "Bi", "Bi", "Bi", "Bi", "Bi", "Bi", "Bi", "Bi", "Bi", "Bi", "Bi", "Bi", "Bi", "Bi", "Bi", "Bi", "Bi", "Bi", "Bi", "Bi", "Bi", "Bi", "Bi", "Bi", "Bi", "Bi", "Bi", "Bi"], "positions_A": [[-14.259, -20.854, 22.15], [-12.621, -19.388, 22.136], [-12.629, -18.591, 20.029], [-14.274, -17.115, 20.008], [-14.258, -16.263, 22.088], [-12.612, -14.805, 22.076], [-12.607, -13.971, 19.99], [-14.256, -12.495, 20.005], [-10.976, -25.458, 22.093], [-9.333, -23.998, 22.117], [-9.332, -23.143, 20.039], [-10.968, -21.658, 20.052], [-10.975, -20.845, 22.153], [-9.332, -19.383, 22.134], [-9.339, -18.597, 20.024], [-10.983, -17.116, 19.998], [-10.972, -16.266, 22.077], [-9.324, -14.812, 22.059], [-9.317, -13.96, 19.981], [-10.966, -12.49, 20.025], [-10.972, -11.694, 22.132], [-9.332, -10.231, 22.137], [-9.34, -9.401, 20.043], [-10.981, -7.924, 20.041], [-7.689, -25.455, 22.112], [-6.045, -23.995, 22.131], [-6.045, -23.161, 20.044], [-7.684, -21.682, 20.056], [-7.686, -20.84, 22.146], [-6.043, -19.381, 22.113], [-6.048, -18.591, 20.005], [-7.697, -17.119, 19.983], [-7.686, -16.275, 22.066], [-6.041, -14.818, 22.078], [-6.034, -13.964, 20.003], [-7.677, -12.482, 20.027], [-7.688, -11.689, 22.139], [-6.046, -10.226, 22.15], [-6.053, -9.419, 20.049], [-7.691, -7.936, 20.037], [-7.687, -7.081, 22.116], [-6.038, -5.627, 22.081], [-6.036, -4.807, 19.988], [-7.688, -3.34, 19.996], [-4.401, -20.844, 22.128], [-2.757, -19.383, 22.1], [-2.756, -18.584, 19.997], [-4.404, -17.108, 19.981], [-4.401, -16.278, 22.073], [-2.755, -14.821, 22.086], [-2.745, -13.964, 20.011], [-4.391, -12.491, 20.045], [-0.163, 0.172, 16.623], [-3.48, -2.852, 16.612], [-0.166, -6.462, 16.607], [3.139, -10.0, 16.614], [-6.734, -5.931, 16.604], [-3.435, -9.501, 16.624], [-0.181, -13.068, 16.616], [-6.769, -12.532, 16.613], [-3.466, -16.128, 16.606], [-0.377, -9.51, 16.609], [-3.712, -12.534, 16.625], [-0.42, -16.115, 16.604], [-3.688, -5.897, 16.603], [2.877, -6.408, 16.605], [-3.668, -19.173, 16.608], [-6.964, -8.98, 16.611], [2.877, -13.039, 16.619], [-0.428, -2.865, 16.617], [-6.752, -9.234, 13.57], [-0.179, -3.118, 13.57], [3.108, -6.686, 13.57], [-3.466, -19.426, 13.57], [-3.466, -6.176, 13.57], [-0.179, -9.743, 13.57], [3.108, -13.311, 13.57], [-3.466, -12.801, 13.57], [-0.179, -16.368, 13.57], [2.881, -9.752, 13.567], [-0.406, -12.81, 13.567], [2.881, -16.377, 13.567], [-0.406, -6.185, 13.567], [-3.692, -15.868, 13.567], [-0.406, -19.435, 13.567], [-3.692, -9.243, 13.567], [6.168, -13.32, 13.567], [-6.979, -12.3, 13.567], [-3.644, -9.294, 10.044], [-6.931, -12.352, 10.044], [-3.644, -15.92, 10.044], [-0.358, -19.487, 10.044], [-0.358, -6.237, 10.044], [2.929, -9.804, 10.044], [6.216, -13.371, 10.044], [-0.358, -12.862, 10.044], [2.929, -16.429, 10.044], [-3.871, -18.986, 10.039], [2.702, -12.871, 10.039], [-0.584, -2.678, 10.039], [2.702, -6.246, 10.039], [-0.584, -15.928, 10.039], [-3.871, -5.736, 10.039], [-0.584, -9.303, 10.039], [-7.158, -8.794, 10.039], [-3.871, -12.361, 10.039], [-0.536, -9.355, 7.015], [-3.823, -12.413, 7.015], [-0.536, -15.98, 7.015], [-3.823, -5.788, 7.015], [2.75, -6.298, 7.015], [-3.823, -19.038, 7.015], [-7.11, -8.846, 7.015], [2.75, -12.922, 7.015], [-0.536, -2.73, 7.015], [-0.763, -19.047, 7.0], [5.81, -12.931, 7.0], [-7.336, -11.912, 7.0], [-4.05, -15.479, 7.0], [2.524, -15.989, 7.0], [-0.763, -5.797, 7.0], [2.524, -9.364, 7.0], [-4.05, -8.854, 7.0], [-0.763, -12.422, 7.0]]}, "structure_after_dft": {"cell_A": [[-9.86, -9.173, 0.0], [6.573, -13.76, 0.0], [0.0, 0.0, 29.153]], "symbols": ["P", "P", "P", "P", "P", "P", "P", "P", "P", "P", "P", "P", "P", "P", "P", "P", "P", "P", "P", "P", "P", "P", "P", "P", "P", "P", "P", "P", "P", "P", "P", "P", "P", "P", "P", "P", "P", "P", "P", "P", "P", "P", "P", "P", "P", "P", "P", "P", "P", "P", "P", "P", "Bi", "Bi", "Bi", "Bi", "Bi", "Bi", "Bi", "Bi", "Bi", "Bi", "Bi", "Bi", "Bi", "Bi", "Bi", "Bi", "Bi", "Bi", "Bi", "Bi", "Bi", "Bi", "Bi", "Bi", "Bi", "Bi", "Bi", "Bi", "Bi", "Bi", "Bi", "Bi", "Bi", "Bi", "Bi", "Bi", "Bi", "Bi", "Bi", "Bi", "Bi", "Bi", "Bi", "Bi", "Bi", "Bi", "Bi", "Bi", "Bi", "Bi", "Bi", "Bi", "Bi", "Bi", "Bi", "Bi", "Bi", "Bi", "Bi", "Bi", "Bi", "Bi", "Bi", "Bi", "Bi", "Bi", "Bi", "Bi", "Bi", "Bi", "Bi", "Bi"], "positions_A": [[-14.249, -20.858, 22.143], [-12.607, -19.388, 22.185], [-12.608, -18.594, 20.063], [-14.25, -17.106, 20.008], [-14.246, -16.271, 22.11], [-12.605, -14.799, 22.106], [-12.606, -13.958, 20.006], [-14.258, -12.482, 20.055], [-10.965, -25.437, 22.116], [-9.323, -23.966, 22.153], [-9.323, -23.146, 20.04], [-10.964, -21.654, 20.049], [-10.963, -20.858, 22.168], [-9.317, -19.39, 22.124], [-9.32, -18.582, 20.01], [-10.97, -17.105, 20.025], [-10.963, -16.269, 22.12], [-9.32, -14.8, 22.112], [-9.313, -13.961, 20.018], [-10.956, -12.48, 20.02], [-10.964, -11.679, 22.137], [-9.322, -10.209, 22.179], [-9.323, -9.408, 20.057], [-10.964, -7.917, 20.028], [-7.677, -25.434, 22.166], [-6.031, -23.966, 22.13], [-6.033, -23.164, 20.018], [-7.67, -21.675, 20.028], [-7.676, -20.863, 22.138], [-6.033, -19.393, 22.172], [-6.03, -18.588, 20.061], [-7.673, -17.104, 20.001], [-7.676, -16.266, 22.1], [-6.035, -14.794, 22.121], [-6.035, -13.956, 20.019], [-7.68, -12.47, 20.06], [-7.677, -11.678, 22.18], [-6.029, -10.212, 22.136], [-6.035, -9.415, 20.019], [-7.677, -7.93, 20.027], [-7.676, -7.102, 22.127], [-6.033, -5.632, 22.14], [-6.026, -4.804, 20.043], [-7.671, -3.325, 20.01], [-4.388, -20.861, 22.139], [-2.744, -19.391, 22.11], [-2.745, -18.563, 20.004], [-4.401, -17.092, 20.036], [-4.391, -16.263, 22.136], [-2.747, -14.794, 22.113], [-2.743, -13.97, 20.011], [-4.382, -12.484, 20.025], [-0.176, 0.156, 16.743], [-3.461, -2.862, 16.746], [-0.18, -6.459, 16.746], [3.098, -9.993, 16.737], [-6.761, -5.933, 16.737], [-3.47, -9.5, 16.742], [-0.173, -13.091, 16.739], [-6.748, -12.555, 16.739], [-3.461, -16.129, 16.751], [-0.425, -9.485, 16.401], [-3.708, -12.52, 16.417], [-0.426, -16.114, 16.409], [-3.719, -5.888, 16.411], [2.857, -6.408, 16.407], [-3.718, -19.155, 16.41], [-6.994, -8.958, 16.398], [2.867, -13.016, 16.408], [-0.425, -2.864, 16.416], [-6.752, -9.234, 13.382], [-0.179, -3.118, 13.382], [3.108, -6.686, 13.382], [-3.466, -19.426, 13.382], [-3.466, -6.176, 13.382], [-0.179, -9.743, 13.382], [3.108, -13.311, 13.382], [-3.466, -12.801, 13.382], [-0.179, -16.368, 13.382], [2.881, -9.752, 13.688], [-0.406, -12.81, 13.688], [2.881, -16.377, 13.688], [-0.406, -6.185, 13.688], [-3.692, -15.868, 13.688], [-0.406, -19.435, 13.688], [-3.692, -9.243, 13.688], [6.168, -13.32, 13.688], [-6.979, -12.3, 13.688], [-3.644, -9.294, 10.23], [-6.931, -12.352, 10.23], [-3.644, -15.92, 10.23], [-0.358, -19.487, 10.23], [-0.358, -6.237, 10.23], [2.929, -9.804, 10.23], [6.216, -13.371, 10.23], [-0.358, -12.862, 10.23], [2.929, -16.429, 10.23], [-3.871, -18.986, 9.879], [2.702, -12.871, 9.879], [-0.584, -2.678, 9.879], [2.702, -6.246, 9.879], [-0.584, -15.928, 9.879], [-3.871, -5.736, 9.879], [-0.584, -9.303, 9.879], [-7.158, -8.794, 9.879], [-3.871, -12.361, 9.879], [-0.536, -9.355, 6.851], [-3.823, -12.413, 6.851], [-0.536, -15.98, 6.851], [-3.823, -5.788, 6.851], [2.75, -6.298, 6.851], [-3.823, -19.038, 6.851], [-7.11, -8.846, 6.851], [2.75, -12.922, 6.851], [-0.536, -2.73, 6.851], [-0.763, -19.047, 7.202], [5.81, -12.931, 7.202], [-7.336, -11.912, 7.202], [-4.05, -15.479, 7.202], [2.524, -15.989, 7.202], [-0.763, -5.797, 7.202], [2.524, -9.364, 7.202], [-4.05, -8.854, 7.202], [-0.763, -12.422, 7.202]]}}], "run_times": ["starting structure from the learned potential PET-MAD, 2 runs (106 to 124 atoms): 52 to 53 s each on 16 vCPUs (AMD EPYC).", "r²SCAN+rVV10 relaxation in our DFT code, 2 runs (106 to 124 atoms): 542 to 1,776 s each on 60 vCPUs (AMD EPYC).", "r²SCAN+rVV10 single point in our DFT code, 2 runs (106 to 124 atoms): 126 to 131 s each on 60 vCPUs (AMD EPYC).", "r²SCAN+rVV10 single points on the whole and its two parts in our DFT code, 2 runs (106 to 124 atoms): 339 to 473 s each on 60 vCPUs (AMD EPYC)."]}